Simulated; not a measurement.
{"formula": "La2Ir4Sn3Ge", "space_group": "P-4m2", "property": "Bader charges", "method": {"name": "r²SCAN, with Bader's analysis of the density", "program": "our DFT code", "known_error": "In our tests on over 100 crystals, our DFT code's and VASP's mean charges of an element differed by 0.01 e in the median, and by about 0.3 e at most, in perchlorates, where our DFT code's match a calculation with all the electrons."}, "notes": ["Sites are numbered by element in the order of the structure's list, and are given only where an element's atoms differ by 0.05 e or more.", "A Bader charge is not an oxidation state: in a salt it's usually smaller, and in an alloy it also counts how the atoms share the space.", "Our own script averages the atoms' charges, and gives any maximum of the density on a bond between two like atoms of a non-metal or metalloid to those atoms.", "Electrons between the atoms, as in an electride, count as an atom's unless the density has a maximum there.", "The values leave out spin–orbit coupling."], "values": {"mean_charges_e": {"La": 1.65, "Ir": -1.25, "Sn": 0.52, "Ge": 0.16}, "charges_of_unlike_sites_e": {"Ir1": -1.02, "Ir2": -1.03, "Ir3": -1.48, "Sn1": 0.57, "Sn2": 0.49}, "mean_basin_volumes_Å3": {"La": 21.7, "Ir": 24.3, "Sn": 18.3, "Ge": 16.5}}, "structure": {"cell": {"a": 4.461, "c": 10.665}, "sites": [["La", "2g", 0, 0.5, 0.2575], ["Ir", "1a", 0, 0, 0], ["Ir", "1b", 0.5, 0.5, 0], ["Ir", "2g", 0, 0.5, 0.623], ["Sn", "1c", 0.5, 0.5, 0.5], ["Sn", "2g", 0, 0.5, 0.8672], ["Ge", "1d", 0, 0, 0.5]], "relaxed_in": "r²SCAN", "starting_structure": "a calculated one from the Alexandria database"}, "ground_state": {"method": "r²SCAN", "program": "our DFT code", "energy_above_hull_meV_per_atom": 50, "magnetic_order": "none"}, "run_times": {"this_property": ["Our DFT code, r²SCAN single point with Bader charges (10 atoms, 432 k-points): 45 s on 4 vCPUs (AMD EPYC)."]}}